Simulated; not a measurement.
{"formula": "Bi3W2SbO12", "space_group": "P1", "property": "second-order optical susceptibility", "method": {"name": "r²SCAN perturbation theory to third order, for the electrons at low frequency with the ions held", "program": "The DFT code, with our own scripts for the figures over directions", "known_error": "In our tests on 17 crystals with gaps over 1.5 eV in r²SCAN, a main entry was typically 15% from the one measured with infrared light and at worst 3 times it, in NaNO₂, and small entries were far rougher."}, "notes": ["The response has local fields but no excitons, and keeps r²SCAN's own gap, which is about 2.1 eV on its k-mesh, though a mesh can miss the band edges.", "d is half of χ⁽²⁾, in Voigt's notation with x along a, y along b and z normal to both. Symmetry, and Kleinman's at low frequency, gives the entries that aren't listed, and all change sign in the inverted crystal.", "A powder's d is Kurtz and Perry's root mean square over orientations, which ignores phase matching. The largest d is a size, without its sign.", "Where a cation has a lone pair, as Pb, Bi and Sn can, r²SCAN can greatly overstate the polar distortion, as it did in PbTiO₃ and Sn₂P₂S₆.", "The tests that give the known error had no compound of Bi.", "The values leave out spin–orbit coupling."], "structure": {"cell": {"a": 5.466, "b": 5.514, "c": 8.752, "alpha": 108.64, "beta": 89.99, "gamma": 90.58}, "sites": [["Bi", "1a", 0, 0, 0], ["Bi", "1a", 0.0536, 0.3608, 0.6887], ["Bi", "1a", 0.5027, 0.8547, 0.6869], ["W", "1a", 0.0215, 0.7261, 0.3414], ["W", "1a", 0.5266, 0.2282, 0.34], ["Sb", "1a", 0.5604, 0.4882, 0.9894], ["O", "1a", 0.1015, 0.9047, 0.556], ["O", "1a", 0.2456, 0.7313, 0.8326], ["O", "1a", 0.2402, 0.4771, 0.3058], ["O", "1a", 0.2977, 0.9818, 0.3031], ["O", "1a", 0.3091, 0.2354, 0.839], ["O", "1a", 0.4478, 0.402, 0.5556], ["O", "1a", 0.5907, 0.2005, 0.1239], ["O", "1a", 0.7489, 0.7153, 0.8455], ["O", "1a", 0.789, 0.0612, 0.3757], ["O", "1a", 0.753, 0.5637, 0.3808], ["O", "1a", 0.7968, 0.2287, 0.8515], ["O", "1a", 0.9534, 0.6885, 0.1253]], "relaxed_in": "r²SCAN", "starting_structure": "a calculated one from the Materials Project"}, "values": {"powder_d_pm_per_V": 8.67, "largest_d_with_pump_and_harmonic_polarised_alike_pm_per_V": 11.7, "light_polarised_for_that_d": "at θ = 75° from z and φ = 73° from x", "d_pm_per_V": {"d22": 11.2, "d16": 6.02, "d23": 5.9, "d11": -2.35, "d33": -1.45, "d13": -0.55, "d31": 0.49, "d12": 0.31, "d32": 0.3, "d14": 0.14}, "refractive_indices_for_light_polarised": {"at θ = 80° from z and φ = 108° from x": 2.335, "at θ = 82° from z and φ = −160° from x": 2.382, "at θ = 13° from z and φ = −31° from x": 2.41}, "miller_ratio_pm_per_V": 0.086}, "ground_state": {"method": "r²SCAN", "program": "dft", "energy_above_hull_meV_per_atom": 8, "magnetic_order": "none"}, "notes_on_the_results": {"notes": ["Miller's ratio is the powder's d over the cube of the mean linear susceptibility. The run bounds its own numerical error at 0.01 pm/V in an entry of d.", "The remaining notes are on the crystal's structure and ground state.", "Without spin–orbit coupling, a wide gap in r²SCAN of an oxide of Bi is typically within about 10% of the measured edge of absorption."]}, "run_times": {"this_property": ["r²SCAN DFPT Raman tensors and χ⁽²⁾ with their ground state (18 atoms, 60 k-points, further k-points of its own for the field's response): 5.1 min on 16 vCPUs (Intel Xeon)."]}}